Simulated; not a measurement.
{"formula": "La5Zn2Ga5", "space_group": "C2/m", "property": "plasma frequency and Fermi velocity", "method": {"name": "r²SCAN", "program": "The DFT code and BoltzTraP2 26.3.1", "known_error": "In our tests on 28 metals, its plasma frequencies missed the measured ones by 13% in the median and were mostly too high, most of all in the magnets Fe and FeSn, at 1.7 and 2.6 times the measured."}, "notes": ["BoltzTraP2 interpolated the bands from 1411 irreducible k-points. The sums over the Fermi surface are at 300 K, without spin–orbit coupling. The plasma frequency is Drude's, unscreened. All electrons are taken to have one mean free path λ, which isn't calculated. Correlations that make electrons heavier are left out."], "structure": {"cell": {"a": 15.606, "b": 4.383, "c": 11.498, "beta": 128.86}, "sites": [["La", "2a", 0, 0, 0], ["La", "4i", 0.2987, 0, 0.3991], ["La", "4i", 0.3693, 0, 0.1923], ["Zn", "4i", 0.4068, 0, 0.7504], ["Ga", "2c", 0, 0, 0.5], ["Ga", "4i", 0.0722, 0, 0.3472], ["Ga", "4i", 0.3154, 0, 0.8804]], "relaxed_in": "r²SCAN", "starting_structure": "a calculated one from the Alexandria database"}, "values": {"plasma_frequency_eV": 2.45, "rms_fermi_velocity_1e5_m_per_s": 3.22, "resistivity_times_mean_free_path_1e-16_ohm_m2": 28.4, "lowest_plasma_frequency_eV": 2.08, "highest_plasma_frequency_eV": 2.64, "resistivity_times_mean_free_path_along_best_axis_1e-16_ohm_m2": 25.6, "resistivity_times_mean_free_path_along_worst_axis_1e-16_ohm_m2": 34.6}, "ground_state": {"method": "r²SCAN", "program": "dft", "energy_above_hull_meV_per_atom": 83, "magnetic_order": "none"}, "notes_on_the_results": {"notes": ["The plasma frequency is 2.64 eV along b, 2.60 at 16° from the normal to the ab plane and 2.08 at 16° from a, with a root mean square of 2.45. On their own k-mesh, these sums have 0.57 states per eV and atom at the Fermi level.", "The resistivity times λ is 25.6 × 10⁻¹⁶ Ω m² along b, 26.5 at 18° from the normal to the ab plane and 34.6 at 18° from a, with a harmonic mean of 28.4."]}, "run_times": {"this_property": ["r²SCAN single point with band energies, 7 runs (12 atoms, 160 k-points): from 14 s (bands at 85 k-points) to 79 s (bands at 1,411 k-points) on 16 vCPUs, summing to 4.2 min.", "BoltzTraP2, band interpolation and Boltzmann transport, 4 runs (12 atoms): from 3 s (9 bands, 85 irreducible k-points) to 9 s (9 bands, 1,411 irreducible k-points) on 4 vCPUs, summing to 18 s.", "Together these used 68 vCPU-minutes."]}}